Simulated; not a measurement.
{"step": "Co(PF3)3* → Co(PF3)2* + PF3*", "face": "CoSi(100)", "about": "Part of a network of reactions for the thermal atomic layer deposition of CoSi on itself. The slab was cut from the crystal at rev-vdW-DF2's lattice (a = 4.419 Å), and is 7.5 Å thick, with its lowest 50% of atoms held and Co and Si outermost. In rev-vdW-DF2 it had the lowest surface energy, by only 1 to 3%, of 29 endings of 6 low-index faces that aren't polar, each in its smallest cell, at chemical potentials midway between those of the film's equilibria with its two neighbouring solids. In rev-vdW-DF2's tests of this slab with Cl, CO and an adatom, a finer k-mesh than the energies' moved an energy of adsorption by up to 0.008 eV (0.5%), a wider cell (where the site was the same) by 0.005 eV (0.3%), and more held layers by 0.01 eV (0.7%), where the percentages are of those energies' mean size. The clean slab has no moment in rev-vdW-DF2, but r²SCAN+rVV10 has a magnetic state that is 20 meV an atom lower, which isn't used.", "method": "Plane-wave PAW DFT in our DFT code. rev-vdW-DF2 made the structures and vibrations, from starts that learned potentials proposed, and r²SCAN+rVV10, optB88-vdW and RPBE are single points on those structures. optB88-vdW is close kin to rev-vdW-DF2, so their agreement shows little, and RPBE has no dispersion, so it binds large fragments too weakly. A star marks what is adsorbed. Each fragment is alone in its cell on a clean face, where a film that grows is crowded and rough. Energies are electronic, with no zero-point energy unless they say so. The slab is Co64Si64, with its lowest 64 atoms held, in a cell of 1.56 nm² by 25 Å, with a dipole correction. Its k-mesh is 2×2 shifted for structures and 2×2 shifted for energies, which are extrapolated from a Gaussian smearing of 0.2 eV. Each energy had a search for lower electronic states. rev-vdW-DF2's also tested for a magnet, and the other methods have spin only where it found one. Wavenumbers are with the slab held still, so by the reduced mass the stretch of a bond to one of its atoms is too low, by up to about half where that atom is much the lighter. Reactants and products are each at their lowest found, and apart, from runs that aren't among those timed here. Atoms count as bonded within 1.22 times the sum of their covalent radii plus 0.1 Å, and hollows of different stacking aren't told apart.", "search": "The learned potential PET-MAD began 18 scans and 40 guesses with the bonds half made, and refined the lowest, which it also tried at 24 other places. Another learned potential climbed from 32 copies of the lowest tops. DFT tried 2 of the lowest paths, and a lower one may exist. Moves between sites and conformers are taken to be faster than the step. One calculator jumped between all these structures, which is the likely cause of any warning on its trajectory's energy.", "known_errors": ["Against 15 barriers of small molecules on Ru, Rh, Ir and NiAl, derived from measurements (three are those of functionals that match molecular beams, one of them RPBE), the mean absolute error was 0.41 eV (46% of the mean size) in rev-vdW-DF2, 0.50 (55%) in r²SCAN+rVV10, 0.35 (39%) in optB88-vdW and 0.16 (18%) in RPBE. On average rev-vdW-DF2 put the 7 from the gas 0.56 eV (77%) too low, the 5 splittings on the surface 0.29 eV (31%) too low and the 3 recombinations 0.28 eV (22%) too high. In rev-vdW-DF2, 29 differences between them of over 0.2 eV (0.87 on average) were 58% off, and 86% had the right sign. So rev-vdW-DF2 missed our pass mark (0.2 eV and 25%, with differences under 50% off and 85% right in sign). RPBE met it. Trends between faces are barely tested. No measured case had a halogen, a precursor or a large ligand, or was on Mo or a silicide.", "In all 26 whole reactions that were checked against tabulated enthalpies (of metal halides, carbonyls and RuO₄), all four methods put the way from the gaseous precursor to the film too far uphill, by a mean 1.6 to 1.9 eV a molecule (47% to 57% of the mean size). Their spread doesn't show this error, and how it's shared among the steps is unknown.", "A random 162 steps were searched again on PET-MAD alone, about three times as hard and from another seed. In rev-vdW-DF2 its top was over 0.1 eV lower (about 14% of a typical barrier) in 24, and that much higher in 11. Only 10 of the lower ones were converged saddles that lead to the products, and those were at most 0.5 eV lower.", "As a test of the program alone, VASP made r²SCAN+rVV10 single points on the same structures for 1099 steps of smaller fragments without spin. Its barriers differed from our DFT code's by a mean 0.004 eV (0.6% of their mean size), and by at most 0.03."], "outcome": "On the lowest proposed path DFT found no saddle, and its start relaxed straight to the products. The top is no stationary point: DFT relaxed it with its reacting coordinates held where PET-MAD's path was highest, and with springs on any other bond within the adsorbate that was about to part.", "top_above_the_reactants_eV": {"rev-vdW-DF2": 0.13, "r²SCAN+rVV10": 0.28, "optB88-vdW": 0.14, "RPBE": 0.0, "range": "0.28 eV, 204% of their mean size (0.15 eV without RPBE)"}, "reaction_energy_eV": {"rev-vdW-DF2": -1.13, "r²SCAN+rVV10": -1.2, "optB88-vdW": -1.08, "RPBE": -1.4, "range": "0.32 eV, 27% of their mean size (0.12 eV without RPBE)", "signs": "agree"}, "rates": {"about": "By transition-state theory, at kT/h over the highest in free energy of the top and the two sides, with no tunnelling, diffusion or count of equivalent paths. Where two fragments meet, a constant is per site, and is to be multiplied by both coverages. The adsorbate's atoms vibrate harmonically on a rigid slab, with imaginary modes and those under 50 cm⁻¹ raised to that, which understates the entropy of what is loosely bound.", "°C": [200, 300, 400], "forward": {"rev-vdW-DF2_zero_point_change_to_the_top_eV": 0.0, "rev-vdW-DF2_prefactor_over_the_top_at_300_°C_per_s": "4.2e+12", "log10_rate_constant_per_s": {"rev-vdW-DF2": [11.2, 11.4, 11.6], "r²SCAN+rVV10": [9.7, 10.2, 10.6], "optB88-vdW": [11.2, 11.4, 11.6], "RPBE": [12.6, 12.6, 12.6], "range": [2.9, 2.4, 2.0], "range_without_RPBE": [1.5, 1.2, 1.0]}}, "backward": {"rev-vdW-DF2_zero_point_change_to_the_top_eV": 0.0, "rev-vdW-DF2_prefactor_over_the_top_at_300_°C_per_s": "7.2e+11", "log10_rate_constant_per_s": {"rev-vdW-DF2": [-1.7, 0.7, 2.3], "r²SCAN+rVV10": [-3.9, -1.2, 0.8], "optB88-vdW": [-1.2, 1.1, 2.7], "RPBE": [-3.1, -0.5, 1.3], "range": [2.7, 2.3, 1.9], "range_without_RPBE": [2.7, 2.3, 1.9]}}}, "in_rev-vdW-DF2": {"apart": {"Co(PF3)3*": "Co to 3 Co and 1 Si; P to 1 Co (×2)", "Co(PF3)2*": "Co to 3 Co and 2 Si; P to 1 Co (×2)", "PF3*": "P to 1 Co"}, "along_the_path": {"top": {"eV_against_the_top_on_the_structures_mesh": 0.0, "parting_Co1–P7_Å": 2.79, "bonded": "Co to 2 Co and 1 Si; P to 1 Co"}, "after": {"eV_against_the_top_on_the_structures_mesh": -0.65, "parting_Co1–P7_Å": 3.96, "bonded": "Co to 2 Co and 2 Si; P to 1 Co (×2)"}}, "at_the_top": {"bonds_to_the_slab_Å": {"Co1–Si(s)": [2.32], "Co1–Co(s)": [2.51, 2.68], "P7–Co(s)": [2.08]}, "own_bonds_Å": {"Co1–P3": 2.1, "F2–P3": 1.59, "P3–F4": 1.6, "P3–F5": 1.58, "Co1–P7": 2.79, "F6–P7": 1.59, "P7–F8": 1.63, "P7–F9": 1.59, "Co1–P11": 2.05, "F10–P11": 1.59, "P11–F12": 1.59, "P11–F13": 1.58}, "bader_charge_e": -0.41, "bader_charges_e": {"Co1": -0.0, "F2": -0.8, "P3": 2.26, "F4": -0.8, "F5": -0.78, "F6": -0.8, "P7": 2.21, "F8": -0.8, "F9": -0.8, "F10": -0.81, "P11": 2.31, "F12": -0.8, "F13": -0.78}, "work_function_eV": {"clean": 4.79, "with_it": 5.44}, "d_band_centre_of_the_bonded_atoms_when_clean_eV": -1.15, "largest_move_of_a_slab_atom_Å": 0.19, "wavenumbers_cm-1": "30i 22 29 42 44 57 72 84 92 99 107 144 176 182 188 195 203 213 226 295 315 324 330 351 365 385 386 484 492 505 677 758 774 781 786 790 801 815 850", "structure_Å": "Co1 0.00 0.00 1.51; F2 2.55 1.11 3.03; P3 0.98 1.29 2.85; F4 0.94 2.89 2.82; F5 0.61 1.16 4.38; F6 -1.80 2.10 3.18; P7 -2.49 1.07 2.18; F8 -3.98 1.58 2.58; F9 -2.62 -0.20 3.13; F10 -0.82 -2.92 2.61; P11 0.08 -1.61 2.78; F12 1.47 -2.34 3.03; F13 -0.27 -1.39 4.30; Co(s) 0.17 0.48 -0.95; Si(s) -1.34 -1.10 -0.03; Co(s) 0.80 -2.03 -0.04; Co(s) -2.28 1.03 0.11"}}, "notes": ["Whatever has over nine atoms other than H is in a wider cell than the rest. Each energy is taken against its own cell's clean slab.", "Another path has a saddle in rev-vdW-DF2, at +0.26 eV from this top."], "doubts": ["Some of these results are doubtful; see the notes after them."], "notes_on_the_results": {"doubts": ["Co(PF3)2* has a moment, but r²SCAN+rVV10 would make the whole slab a magnet. So that method ran without spin, and its energy includes rev-vdW-DF2's change with spin, of -0.09 eV.", "Co(PF3)2* is 0.27 eV higher in rev-vdW-DF2 in the lowest pose found with no bond past the usual limit."]}, "run_times": ["a search for a fragment's poses with the learned potential PET-MAD (141 atoms): 2,118 s on 16 vCPUs (Intel Xeon).", "a search for a step's saddles with the learned potential PET-MAD (141 atoms): 3,855 s on 16 vCPUs (Intel Xeon).", "rev-vdW-DF2 search for a saddle and its ends in our DFT code, with the learned potential PET-MAD choosing the steps, 2 runs (141 atoms): 4,713 to 4,900 s each on 16 vCPUs (AMD EPYC).", "rev-vdW-DF2 relaxation of a slab in our DFT code (128 atoms): 64 s on 16 vCPUs (AMD EPYC).", "rev-vdW-DF2 single point on a slab in our DFT code, with a search for lower electronic states, 3 runs (128 to 141 atoms): 55 to 4,502 s each on 16 vCPUs (AMD EPYC, Intel Xeon).", "r²SCAN+rVV10 single point on a slab in our DFT code, with a search for lower electronic states, 2 runs (128 to 141 atoms): 196 to 601 s each on 16 vCPUs (AMD EPYC, Intel Xeon).", "optB88-vdW single point on a slab in our DFT code, with a search for lower electronic states, 2 runs (128 to 141 atoms): 58 to 63 s each on 16 vCPUs (AMD EPYC).", "RPBE single point on a slab in our DFT code, with a search for lower electronic states, 2 runs (128 to 141 atoms): 44 to 50 s each on 16 vCPUs (AMD EPYC).", "searches for saddles and their ends with a learned potential, and not DFT (141 atoms): 39 s on one shared H100.", "rev-vdW-DF2 force constants of an adsorbate by finite differences in our DFT code, 3 runs (141 atoms): 647 to 1,458 s each on 16 vCPUs (AMD EPYC, Intel Xeon)."]}